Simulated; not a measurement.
{"step": "the O vacancy + H₂ → 2 H on its cations", "site": "a vacancy of O", "place": "1.4 Å into the amorphous HfO₂ from interface 2, amorphous In₃GaZn₂O₈ over amorphous HfO₂", "stack": "amorphous HfO₂ on amorphous In₃GaZn₂O₈", "series": ["the reactions of one O vacancy (at O111, a vacancy of O) in a stack of amorphous HfO₂ on amorphous In₃GaZn₂O₈, by the reagent", "the step the O vacancy + H₂ → 2 H on its cations, at the O vacancy of amorphous HfO₂ in a stack of amorphous HfO₂ on amorphous In₃GaZn₂O₈, by its depth at interface 2, amorphous In₃GaZn₂O₈ over amorphous HfO₂", "the O vacancy + H₂ → 2 H on its cations, at the vacancy that O111 leaves in a stack of amorphous HfO₂ on amorphous InGa₃Zn₂O₈, and in stacks made from the same glass, by the channel's share of In among In and Ga"], "model": "The clean cell has 260 atoms and is 11.0 × 11.0 Å in the plane. It repeats 14 Å of amorphous In₃GaZn₂O₈ and 12 Å of amorphous HfO₂, with no vacuum. The periodic stack has 14 Å of amorphous In₃GaZn₂O₈ and 12 Å of amorphous HfO₂, with two abrupt interfaces and no hydrogen. Both glasses were melted and quenched together, with walls to keep their cations from mixing, on the learned potential NEP89, and then annealed on the learned potential PET-MAD, while a restraint kept the layers from polarising along the normal. This one was chosen from 8 that r²SCAN relaxed, by their energies, gaps, built-in fields and odd coordinations. It was quenched as InGaZnO₄, and In then replaced half of the Ga, evenly in depth and on the sites with more neighbours. r²SCAN aged it by keeping whichever of 812 local disturbances lowered it, and relaxed its atoms and its period at a fixed area. The glass rearranged on that replacement, with atoms moving by up to 2.3 Å, so a site may have other neighbours than in the InGaZnO₄ stack. The disorder of so small a cell leaves a built-in field of about 0.4 V/nm in the amorphous In₃GaZn₂O₈, in r²SCAN. It is one model of many possible local structures.", "method": "Plane-wave PAW DFT in our DFT code, with waves that fade out about a cutoff of 510 eV and end at 561, the one k-point (¼, ¼, ¼) and 0.01 eV of Gaussian smearing. A model of springs sketched routes for this step, with its possible partners and the sides from which they meet. PET-MAD and another learned potential followed those, and proposed 4 routes. The meta-GGA r²SCAN took a single point at each one's top, and relaxed the ends of the lowest 3, with all atoms free in a fixed lattice. It ran a climbing-image nudged elastic band of five inner images on 1 of them. The screened hybrid HSE06 then relaxed that route's ends and band again. The values in the double range-separated hybrid HISS are single points on HSE06's structures. The values in r²SCAN+rVV10 and the GGA RPBE are single points on r²SCAN's structures. The periodic images of each stage's fitted dipole are removed by this study's own model of layered dielectrics. Every functional's start, top and end were solved with a search for lower electronic states. This is one step at one site of one model, and another mechanism can be lower. The energies have no vibrations, tunnelling or temperature.", "known_errors": "Against 10 measured activation energies of H₂'s reaction with dangling bonds and of the H's loss, with zero-point terms, HSE06 was 0.35 eV off on average (16% of their size). That missed our marks, but beat predicting no change between like cases. The others' mean misses were: HISS 0.36 eV (17%), r²SCAN 0.39 eV (18%). At the Si and Ge of a channel, its barriers counted from H₂ in the gas were on average 0.33 eV too low (21%), and its energies to free an H atom 0.48 eV too high (18%). Some of the measured barriers count from H₂ dissolved in the oxide, which could move that first error by 0.1 eV (6%) either way. Those are all in Si, SiGe, SiC or SiO₂, and no other material's, passivant's or step's energy was checked. In 124 cases, VASP's r²SCAN barrier on the same structures differed by 0.01 eV on average (0.9%). A site alone was relaxed once from the clean stack's structure, with no search for lower forms. ", "notes": ["In r²SCAN the start's H₂ is stretched, so it is bound to the site and not free.", "In r²SCAN the start lies under 0.03 eV below the top, and so is hardly a minimum.", "The two paths differ in whether Hf152–H261, Hf157–H261, Hf151–H261, Hf151–H262 and Hf157–H262 change, so some of the functionals' spread may come from that."], "conventions": "The reaction energy is the end's less the start's. Each is this route's own local minimum, with the reactants or the products side by side, and their lowest form can lie well under it. Atoms keep their numbers in the clean stack, but for added ones and the site's own H, which follow those, and z runs across the layers. Each near atom is given in one periodic image, so a bond may cross the cell's edge. An IAO charge is an atom's charge in our DFT code's intrinsic atomic orbitals.", "bonds_in_HSE06": {"broken": ["Hf152–H261", "H261–H262"], "formed": ["In31–O207", "In31–H261", "Hf151–H261", "Hf151–H262", "Hf152–H262", "Hf157–H262"]}, "barrier_eV": {"HSE06": 0.21, "HISS": 0.23, "r²SCAN": 0.02, "r²SCAN+rVV10": 0.02, "RPBE": 0.05}, "reverse_barrier_eV": {"HSE06": 1.31, "HISS": 1.47, "r²SCAN": 1.26, "r²SCAN+rVV10": 1.25, "RPBE": 1.1}, "reaction_energy_eV": {"HSE06": -1.1, "HISS": -1.23, "r²SCAN": -1.24, "r²SCAN+rVV10": -1.23}, "eV over the neutral site alone and H₂ in the gas": {"start": {"HSE06": 0.99, "HISS": 0.95, "r²SCAN": 1.04, "r²SCAN+rVV10": 0.91, "RPBE": 1.49}, "end": {"HSE06": -0.11, "HISS": -0.28, "r²SCAN": -0.2, "r²SCAN+rVV10": -0.31, "RPBE": 0.44}}, "agreement_of_the_functionals": {"spread_of_the_barrier": "0.21 eV, or 100% of HSE06's barrier", "all_give_the_reaction_energy_one_sign": true}, "paths": {"HSE06": {"distance_along_it_angstrom": [0.0, 0.67, 1.48, 2.34, 2.91, 3.73, 4.62], "uncorrected_energy_eV": [0.0, 0.05, 0.14, 0.17, 0.2, -0.68, -1.11], "lengths_angstrom": {"In31–O207": [2.65, 2.67, 2.67, 2.6, 2.5, 2.3, 2.29], "In31–H261": [4.24, 3.81, 3.09, 2.54, 2.22, 1.77, 1.76], "Hf151–H261": [3.36, 3.03, 2.46, 2.2, 2.11, 2.07, 2.04], "Hf151–H262": [2.65, 2.58, 2.49, 2.34, 2.21, 2.17, 2.16], "Hf152–H261": [2.45, 2.42, 2.43, 2.61, 2.69, 2.9, 3.51], "Hf152–H262": [2.69, 3.03, 3.06, 2.73, 2.58, 2.28, 2.08], "Hf157–H261": [2.67, 2.36, 2.22, 2.26, 2.38, 2.71, 3.12], "Hf157–H262": [2.76, 2.49, 2.38, 2.29, 2.24, 2.21, 2.21], "H261–H262": [0.75, 0.76, 0.77, 0.79, 0.88, 1.64, 2.06]}}, "r²SCAN": {"distance_along_it_angstrom": [0.0, 0.3, 0.7, 1.17, 1.64, 2.08, 2.58], "uncorrected_energy_eV": [0.0, 0.0, 0.02, -0.19, -0.86, -1.17, -1.25], "lengths_angstrom": {"In31–O207": [2.61, 2.58, 2.51, 2.4, 2.29, 2.26, 2.28], "In31–H261": [2.67, 2.5, 2.28, 1.97, 1.78, 1.76, 1.76], "Hf151–H261": [2.24, 2.19, 2.13, 2.08, 2.07, 2.05, 2.04], "Hf152–H262": [2.77, 2.7, 2.59, 2.44, 2.24, 2.11, 2.07], "Hf157–H261": [2.24, 2.27, 2.35, 2.51, 2.7, 2.88, 3.09], "H261–H262": [0.79, 0.81, 0.86, 1.66, 1.97, 2.05]}}}, "hydrogen's_vibrations_in_r²SCAN": {"moving_atoms_with_all_others_held": ["H261", "H262"], "harmonic_modes_per_cm": {"start": [262, 493, 701, 957, 1332, 3557], "top": [277, 598, 884, 1092, 1498, 2490], "end": [549, 869, 995, 1189, 1298, 1777], "H₂ in the gas": [4437]}, "note": "The top's unstable mode needs atoms that are held here, so it isn't among these, and the top's zero-point term keeps a mode too many.", "zero_point_energy_to_add_eV": {"barrier": {"H": -0.029, "D": -0.02}, "top_over_H₂_in_the_gas": {"H": 0.15, "D": 0.11}, "reverse_barrier": {"H": 0.01, "D": 0.007}, "reaction_energy": {"H": -0.039, "D": -0.027}}}, "rates": {"about": "Estimates as (kT/h) exp(−barrier/kT), with any zero-point term above, and with no entropy or tunnelling. They are for atoms that already lie as at that end, so the supply of a reactant isn't in them. A barrier under 0.15 eV has none, nor has a path with no top between its ends, or an end that is held or that lies over a dip. The isotope ratio is from the harmonic partition functions of the modes above. An error of 0.1 eV is a factor of 18 at 125 °C, and of 6 at 400 °C.", "forward at 125 °C": {"log10_per_second": {"HSE06": 10.6, "HISS": 10.4}, "spread_in_decades": 0.2, "rate_over_that_with_D_for_every_moving_H": 1.4}, "forward at 400 °C": {"log10_per_second": {"HSE06": 11.8, "HISS": 11.6}, "spread_in_decades": 0.2, "rate_over_that_with_D_for_every_moving_H": 1.2}, "reverse at 125 °C": {"log10_per_second": {"HSE06": -3.8, "HISS": -5.8, "r²SCAN": -3.2, "r²SCAN+rVV10": -3.0, "RPBE": -1.1}, "spread_in_decades": 4.7, "rate_over_that_with_D_for_every_moving_H": 0.8}, "reverse at 400 °C": {"log10_per_second": {"HSE06": 3.3, "HISS": 2.1, "r²SCAN": 3.6, "r²SCAN+rVV10": 3.7, "RPBE": 4.8}, "spread_in_decades": 2.7, "rate_over_that_with_D_for_every_moving_H": 0.9}}, "electrons_in_HSE06": {"gap of amorphous In₃GaZn₂O₈, eV": 2.26, "start": {"iao_charges": {"H261": 0.03, "H262": 0.01, "Hf151": 1.42, "In31": 0.48, "Hf157": 1.52, "Hf152": 1.53}, "localised orbitals over the valence edge of amorphous In₃GaZn₂O₈": [{"eV": 1.37, "spin": "both", "filling": 1.0, "largest_shares": {"In31": 0.38, "Hf151": 0.12, "O233": 0.07}}, {"eV": 5.08, "spin": "both", "filling": 0.0, "largest_shares": {"In31": 0.08, "Hf152": 0.08, "Hf151": 0.06, "H262": 0.05}}]}, "top": {"iao_charges": {"H261": 0.01, "H262": -0.06, "Hf151": 1.39, "In31": 0.6, "Hf157": 1.49, "Hf152": 1.55}, "localised orbitals over the valence edge of amorphous In₃GaZn₂O₈": [{"eV": 1.73, "spin": "both", "filling": 1.0, "largest_shares": {"In31": 0.25, "H261": 0.16, "H262": 0.12, "Hf151": 0.07}}]}, "end": {"iao_charges": {"H261": -0.22, "H262": -0.32, "Hf151": 1.44, "In31": 1.03, "Hf157": 1.53, "Hf152": 1.5}, "localised orbitals over the valence edge of amorphous In₃GaZn₂O₈": [{"eV": -0.02, "spin": "both", "filling": 1.0, "largest_shares": {"H262": 0.11, "O230": 0.07, "H261": 0.07, "O224": 0.04}}, {"eV": 5.63, "spin": "both", "filling": 0.0, "largest_shares": {"Hf151": 0.11, "Hf150": 0.04, "In39": 0.04, "H262": 0.04}}]}}, "ends_in_HSE06": {"start": [{"atom": "H261", "bonds_angstrom": {"H262": 0.748, "Hf152": 2.451}, "bond_angles_degrees": [100.4]}, {"atom": "H262", "bonds_angstrom": {"H261": 0.748}}, {"atom": "Hf151", "bonds_angstrom": {"O61": 1.97, "O100": 2.011, "O106": 2.04, "O200": 2.124, "O192": 2.25, "In31": 3.07}}, {"atom": "In31", "bonds_angstrom": {"O62": 2.144, "O233": 2.192, "O75": 2.299, "Hf151": 3.07}, "bond_angles_degrees": [70.5, 92.5, 93.2, 102.2, 103.6, 160.7]}, {"atom": "Hf157", "bonds_angstrom": {"O138": 1.938, "O86": 1.958, "O224": 2.05, "O205": 2.058, "O71": 2.275}}, {"atom": "Hf152", "bonds_angstrom": {"O67": 2.017, "O233": 2.075, "O107": 2.112, "O231": 2.119, "O224": 2.133, "O192": 2.182, "H261": 2.451}}], "end": [{"atom": "H261", "bonds_angstrom": {"In31": 1.757, "Hf151": 2.038}, "bond_angles_degrees": [121.7]}, {"atom": "H262", "bonds_angstrom": {"Hf152": 2.083, "Hf151": 2.159, "Hf157": 2.213}, "bond_angles_degrees": [108.6, 116.6, 133.5]}, {"atom": "Hf151", "bonds_angstrom": {"H261": 2.038, "O100": 2.043, "O61": 2.046, "O106": 2.071, "O200": 2.101, "H262": 2.159, "O192": 2.203}}, {"atom": "In31", "bonds_angstrom": {"H261": 1.757, "O62": 2.063, "O75": 2.113, "O233": 2.135, "O207": 2.286}}, {"atom": "Hf157", "bonds_angstrom": {"O138": 1.963, "O86": 1.981, "O224": 2.032, "O205": 2.075, "H262": 2.213, "O71": 2.256}}, {"atom": "Hf152", "bonds_angstrom": {"O67": 1.999, "H262": 2.083, "O233": 2.09, "O224": 2.119, "O107": 2.168, "O192": 2.197, "O231": 2.208}}]}, "near_atoms_in_HSE06_angstrom": {"start": {"H262": [-0.95, -0.22, -0.47], "H261": [-1.09, -0.95, -0.4], "Hf151": [-0.34, 2.25, 0.29], "O200": [-0.58, 1.34, -1.62], "Hf157": [1.5, -1.48, -0.71], "O224": [0.14, -2.27, 0.6], "O192": [-1.48, 1.71], "Hf152": [-0.99, -1.17, 2.04], "O205": [2.1, 0.31, -1.53], "O71": [0.26, -2.59], "In31": [1.7, 0.94, 2.17], "O233": [0.5, -0.49, 3.33], "O67": [-2.5, -2.04, 1.04], "Hf142": [-2.61, 1.38, -1.79], "O86": [3.0, -1.86, 0.5], "O106": [-2.25, 2.78, -0.18], "O189": [-3.55, 0.49, -0.2], "O184": [-1.95, -2.73, -1.36], "O135": [-2.81, -0.52, -2.37], "O100": [0.75, 3.61, -0.71], "O61": [-0.02, 3.51, 1.76], "Hf141": [-3.63, -1.57, -0.68], "O138": [2.4, -2.63, -1.99], "O244": [3.99, 1.07, 0.39], "O107": [-0.49, -2.87, 3.2], "In32": [-1.22, 1.26, 3.98], "O231": [-2.07, -0.83, 3.83], "O62": [3.54, 0.13, 2.91], "O75": [0.84, 1.98, 4.03], "O207": [2.58, 3.44, 2.05], "Hf150": [1.36, 4.83, 0.83], "In27": [2.0, 3.75, 4.09], "O234": [3.19, 2.29, 5.19]}, "top, those over 0.1 Å from the start": {"H262": [0.0, 0.0, 0.0], "H261": [0.62, 0.31, 0.54], "In31": [1.76, 1.09, 2.28]}, "end, those over 0.1 Å from the start": {"H262": [-0.02, -0.09, 0.31], "H261": [1.44, 1.26, 0.85], "Hf151": [-0.35, 2.05, 0.24], "O200": [-0.65, 1.29, -1.69], "Hf157": [1.41, -1.44, -0.69], "O224": [0.09, -2.4, 0.53], "O192": [-1.51, 1.0, 1.79], "Hf152": [-1.12, 1.88], "In31": [1.88, 1.2, 2.55], "O233": [0.6, -0.41, 3.11], "O86": [2.92, -1.81, 0.54], "O184": [-2.02, -2.81, -1.38], "O100": [0.71, 3.51, -0.72], "O61": [-0.03, 3.4, 1.74], "O107": [-0.4, -2.78, 3.16], "O62": [3.63, 0.18, 2.95], "O75": [0.81, 2.05, 4.16], "O207": [2.58, 3.34, 2.16], "Hf150": [1.3, 4.72, 0.83], "In27": [2.0, 3.83, 4.25]}}, "run_times": ["r²SCAN relaxation in our DFT code (260 atoms): 135 s on 16 vCPUs (AMD EPYC).", "r²SCAN single point with a search for lower states in our DFT code, 5 runs (259 to 261 atoms): 189 to 355 s each on 32 vCPUs (AMD EPYC, Intel Xeon).", "sketches of the reaction's routes from a model of springs: 4 s on 2 vCPUs (AMD EPYC).", "searches for saddles and their ends with a learned potential, and not DFT (261 atoms): 17 s on one shared H100.", "r²SCAN single point in our DFT code, 4 runs (261 atoms): 68 to 192 s each on 16 vCPUs (AMD EPYC, Intel Xeon).", "r²SCAN relaxation of a reaction's end in our DFT code, 7 runs (259 to 261 atoms): 163 to 531 s each on 16 vCPUs (AMD EPYC, Intel Xeon).", "search of the reaction's routes with the learned potential PET-MAD (261 atoms): 1,547 s on 16 vCPUs (AMD EPYC).", "r²SCAN elastic band in our DFT code (261 atoms): 535 s on 32 vCPUs (AMD EPYC).", "HSE06 relaxation in our DFT code (260 atoms): 35 s on one H200.", "HSE06 single point with a search for lower states in our DFT code (260 atoms): 1,199 s on 32 vCPUs (AMD EPYC).", "HSE06 relaxation of a reaction's end in our DFT code, 3 runs (259 to 261 atoms): 19 to 47 s each on one H200.", "HSE06 elastic band in our DFT code (261 atoms): 187 s on one H200.", "HSE06 single point with a search for lower states in our DFT code, 4 runs (259 to 261 atoms): 60 to 68 s each on one H200.", "HISS single point with a search for lower states in our DFT code, 4 runs (259 to 261 atoms): 79 to 94 s each on one H200.", "HISS single point with a search for lower states in our DFT code (260 atoms): 1,479 s on 32 vCPUs (AMD EPYC).", "RPBE single point with a search for lower states in our DFT code, 5 runs (259 to 261 atoms): 82 to 167 s each on 32 vCPUs (AMD EPYC, Intel Xeon).", "r²SCAN+rVV10 single point with a search for lower states in our DFT code, 5 runs (259 to 261 atoms): 114 to 236 s each on 32 vCPUs (AMD EPYC, Intel Xeon).", "r²SCAN displacements of hydrogen in our DFT code, 3 runs (261 atoms): 443 to 686 s each on 16 vCPUs (AMD EPYC, Intel Xeon)."]}